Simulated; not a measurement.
{"formula": "BaYPdSe3", "space_group": "Pnma", "property": "electric field gradients and quadrupole couplings", "method": {"name": "r²SCAN+rVV10", "program": "dft", "known_error": "In our tests on 74 crystals, 83 quadrupole couplings of various elements lay typically 10% from the measured ones, and within 25% four times in five, though small ones can be far off."}, "notes": ["The gradients are for atoms at rest. Vzz is the tensor's principal value of largest size. A coupling is the size of eQVzz/h, for the isotope's tabulated quadrupole moment Q (Stone, IAEA, INDC(NDS)-0833, 2021). A site's number counts its element's sites in the structure's order."], "caution": "Some of these results are doubtful; see the notes after them.", "values": {"sites": {"Ba": {"Vzz_1e21_V_per_m2": 3.49, "asymmetry": 0.84, "Vzz_axis": "along c", "isotope": "137Ba", "quadrupole_coupling_size_MHz": 19.9, "highest_NQR_line_MHz": 11.1}, "Y": {"Vzz_1e21_V_per_m2": 1.92, "asymmetry": 0.58}, "Pd": {"Vzz_1e21_V_per_m2": null}, "Se1": {"Vzz_1e21_V_per_m2": -3.48, "asymmetry": 0.39}, "Se2": {"Vzz_1e21_V_per_m2": 8.09, "asymmetry": 0.33}, "Se3": {"Vzz_1e21_V_per_m2": -23.1, "asymmetry": 0.07}}}, "structure": {"cell": {"a": 14.128, "b": 4.212, "c": 10.764}, "sites": [["Ba", "4c", 0.2298, 0.25, 0.0435], ["Y", "4c", 0.0247, 0.25, 0.3325], ["Pd", "4c", 0.0067, 0.25, 0.9175], ["Se", "4c", 0.0989, 0.25, 0.5768], ["Se", "4c", 0.3508, 0.25, 0.7581], ["Se", "4c", 0.4052, 0.25, 0.3809]], "relaxed_in": "r²SCAN+rVV10", "starting_structure": "a calculated one from the Open Quantum Materials Database"}, "ground_state": {"method": "r²SCAN+rVV10", "program": "dft", "energy_above_hull_meV_per_atom": 48, "magnetic_order": "none"}, "notes_on_the_results": {"notes": ["In 10²¹ V/m², Vzz comes out as +9.69 (asymmetry 0.61) at Pd. That isn't given as a value, since it's what is left of large parts that cancel, on which our codes have disagreed.", "At Y, Se1, Se2 and Se3, a coarser mesh of k-points may change the gradient by up to a quarter, or by 0.04 × 10²¹ V/m² where it is small.", "Where the asymmetry is near 1, Vzz's sign and axis say little."]}, "run_times": {"this_property": ["r²SCAN+rVV10 single point with electric field gradients, 2 runs (24 atoms): 44 s (144 k-points) and 1.9 min (320 k-points) on 16 vCPUs (Intel Xeon)."]}}